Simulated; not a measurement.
{"formula": "C32H34N4O2", "space_group": "P-1", "property": "effective masses", "method": {"name": "r²SCAN+rVV10 without spin–orbit coupling or phonons, as the bare bands' conductivity masses, averaged over each edge's carriers at 300 K", "program": "The DFT code and BoltzTraP2 26.3.1"}, "notes": ["A carrier's mass is the harmonic mean over directions.", "The distance to the next band is the least at one k-point, among the states within 0.1 eV of the edge.", "The moments are held in their order, which a real crystal may have lost at 300 K. Another order, even of nearly the same energy, can halve or double a heavy mass.", "Values are capped at 50 mₑ. A heavier mass is only rough, and the interpolation's noise can make it far too light.", "Coordinates of k are in the reciprocal axes of the conventional cell.", "The remaining notes are on the crystal's structure and ground state.", "r²SCAN+rVV10 can choose the wrong magnetic order, or give one to a crystal that really has none."], "caution": "Some of these results are doubtful; see the notes after them.", "values": {"electron_mass_mₑ": 15, "electron_masses_by_direction_mₑ": {"at 5° from a": 5.4, "at 5° from the normal to the ac plane": "over 50", "along c": "over 50"}, "electron_density_of_states_mass_mₑ": 9.3, "effective_density_of_conduction_states_at_300_K_per_cm3": 7.1e+20, "conduction_bottom_at": "zone-boundary point k = (0, 0, 0.5)", "distance_to_the_next_conduction_band_of_its_spin_eV": 1.14, "hole_mass_mₑ": "over 50", "hole_masses_by_direction_mₑ": {"at 2° from a": 20, "at 2° from the normal to the ac plane": "over 50", "along c": "over 50"}, "hole_density_of_states_mass_mₑ": 12, "effective_density_of_valence_states_at_300_K_per_cm3": 1.1e+21, "valence_top_at": "zone-boundary point k = (0.5, 0, −0.5)", "distance_to_the_next_valence_band_of_its_spin_eV": 0.65}, "structure": {"cell": {"a": 5.807, "b": 6.275, "c": 18.365, "alpha": 89.87, "beta": 90.29, "gamma": 80.27}, "sites": [["C", "2i", 0.0093, 0.4594, 0.364], ["C", "2i", 0.01, 0.1743, 0.5917], ["C", "2i", 0.0355, 0.6992, 0.1026], ["C", "2i", 0.0931, 0.6577, 0.3623], ["C", "2i", 0.1732, 0.5679, 0.5914], ["C", "2i", 0.1941, 0.2016, 0.5473], ["C", "2i", 0.2295, 0.2323, 0.8982], ["C", "2i", 0.2667, 0.6916, 0.3124], ["C", "2i", 0.2781, 0.3982, 0.5467], ["C", "2i", 0.3255, 0.2562, 0.9749], ["C", "2i", 0.3035, 0.897, 0.7423], ["C", "2i", 0.3459, 0.351, 0.8428], ["C", "2i", 0.3288, 0.1579, 0.1818], ["C", "2i", 0.4032, 0.7237, 0.2652], ["C", "2i", 0.4355, 0.9855, 0.8043], ["C", "2i", 0.4585, 0.2205, 0.7917], ["H", "2i", 0.0549, 0.9777, 0.4075], ["H", "2i", 0.0894, 0.3297, 0.3289], ["H", "2i", 0.0779, 0.5292, 0.0875], ["H", "2i", 0.107, 0.7193, 0.1567], ["H", "2i", 0.1138, 0.7955, 0.0631], ["H", "2i", 0.1324, 0.9971, 0.7343], ["H", "2i", 0.2345, 0.1684, 0.0137], ["H", "2i", 0.2408, 0.7183, 0.5906], ["H", "2i", 0.2232, 0.1663, 0.231], ["H", "2i", 0.2948, 0.4272, 0.9894], ["H", "2i", 0.2778, 0.0713, 0.5128], ["H", "2i", 0.2322, 0.0948, 0.138], ["H", "2i", 0.2813, 0.7311, 0.7536], ["H", "2i", 0.3362, 0.5242, 0.8474], ["H", "2i", 0.3537, 0.3213, 0.1677], ["H", "2i", 0.4032, 0.8981, 0.6921], ["H", "2i", 0.5125, 0.196, 0.9784], ["O", "2i", 0.2216, 0.8482, 0.9013], ["N", "2i", 0.294, 0.0073, 0.8717], ["N", "2i", 0.4661, 0.4094, 0.5005]], "relaxed_in": "r²SCAN+rVV10", "starting_structure": "a measured one from the Crystallography Open Database"}, "ground_state": {"method": "r²SCAN+rVV10", "program": "dft", "energy_above_hull_meV_per_atom": 281, "magnetic_order": "antiferromagnetic", "kind_of_order_is_decided_in_this_method": false}, "notes_on_the_results": {"notes": ["Electrons, whose edge lies at the zone-boundary point k = (0, 0, 0.5): 5.37 mₑ at 5° from a, 74 at 5° from the normal to the ac plane and 830 along c, with a harmonic mean of 14.9. Their density-of-states mass, with all bands and valleys, is 9.31 mₑ. At the edge's own wavevector, the next band of its spin lies 1.25 eV higher. Among the states within 0.1 eV of the edge, that vertical distance falls to about 1.14 eV.", "Holes, whose edge lies at the zone-boundary point k = (0.5, 0, −0.5): 19.5 mₑ at 2° from a, 160 at 2° from the normal to the ac plane and 12000 along c, with a harmonic mean of 52. Their density-of-states mass, with all bands and valleys, is 12.1 mₑ. At the edge's own wavevector, the next band of its spin lies 1.13 eV lower. Among the states within 0.1 eV of the edge, that vertical distance falls to about 0.65 eV.", "The gap of these bands, 0.86 eV, is well under HSE06's, 1.93, so their edges may be other states than the real ones, or have other shapes.", "The remaining notes are on the crystal's structure and ground state.", "Its volume ends 6% smaller than in the measured structure from which it began. The calculation leaves out thermal and zero-point expansion.", "The magnetic order is undecided, since the lowest states are too close to rank with confidence.", "Where a spin is spread over several atoms, as here, the gap in r²SCAN+rVV10 was typically about half of HSE06's in our tests."], "on_the_method": {"known_error": "We have no test on magnets or on crystals of molecules or on bands as narrow as its electrons' and holes', whose masses depend strongly on the functional, and whose real carriers often hop as small polarons."}}, "run_times": {"this_property": ["r²SCAN+rVV10 single point with band energies, 5 runs (72 atoms, 60 k-points, spin-polarised): from 69 s (bands at 1 k-point) to 5.7 min (bands at 320 k-points) on 16 vCPUs, summing to 15 min.", "BoltzTraP2, band interpolation and Boltzmann transport (72 atoms, 4 bands, 119 irreducible k-points): 2 s on 4 vCPUs (Intel Xeon).", "Together these used 4.0 vCPU-hours."]}}